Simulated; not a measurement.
{"formula": "C20H26O16Zn2", "space_group": "P-1", "property": "Seebeck coefficient against doping and temperature", "of": {"carriers": "electrons"}, "method": {"name": "Boltzmann equation at a constant relaxation time, on r²SCAN's bands with spin–orbit coupling and without rVV10", "program": "The DFT code and BoltzTraP2 26.3.1", "known_error": "In our only tests with gaps over 1 eV in r²SCAN, on three oxides and TiCoSb, whose gaps reach 2.2 eV, it fell short of all 14 measured coefficients, typically by a third. Our checks add no k-points between the lines that a note describes, so a value can occasionally be off by several times what they show, above all where many bands cross near an edge, as in a supercell."}, "notes": ["Each mass is that of one parabolic band with as many electrons and the same conductivity or Seebeck coefficient.", "The values without an axis are for grains of all orientations side by side. In so low a symmetry the axes are the conductivity's principal ones, which are found anew at each doping and temperature.", "While one sign of carrier conducts, the coefficient depends on how the relaxation time changes with energy, and not on its length. The second set of values has scattering in proportion to the density of states, which in doped crystals missed measurements by more, nearly always falling short, and sometimes had the wrong sign.", "The highest power factor is sought among the dopings of 10¹⁷ to 10²¹ per cm³ that give the coefficient the carriers' own sign, and leave the Fermi level within 0.5 eV of the gap.", "Doping only moves the Fermi level in the static crystal's bands, which is crude at 10²¹ per cm³. Phonon drag and polarons are left out, and whether the crystal can be so doped or so heated isn't calculated.", "The remaining notes are on the crystal's structure and ground state.", "The gap in r²SCAN+rVV10 is typically 20 to 30% too narrow, by our tests."], "structure": {"cell": {"a": 7.463, "b": 8.517, "c": 9.755, "alpha": 68.81, "beta": 77.68, "gamma": 85.86}, "sites": [["Zn", "2i", 0.0336, 0.1458, 0.1134], ["H", "2i", 0.1035, 0.1258, 0.5595], ["H", "2i", 0.1724, 0.5813, 0.9759], ["H", "2i", 0.2554, 0.5138, 0.6967], ["H", "2i", 0.2828, 0.6057, 0.2282], ["H", "2i", 0.3162, 0.8908, 0.0787], ["H", "2i", 0.2473, 0.8074, 0.5998], ["H", "2i", 0.2969, 0.7385, 0.899], ["H", "2i", 0.2783, 0.887, 0.2434], ["H", "2i", 0.3724, 0.0609, 0.3874], ["H", "2i", 0.4144, 0.0375, 0.6422], ["H", "2i", 0.4362, 0.3056, 0.0259], ["H", "2i", 0.4383, 0.1138, 0.0851], ["H", "2i", 0.466, 0.7094, 0.5866], ["C", "2i", 0.1485, 0.1933, 0.802], ["C", "2i", 0.1599, 0.3063, 0.2595], ["C", "2i", 0.153, 0.2523, 0.5312], ["C", "2i", 0.1825, 0.3083, 0.6419], ["C", "2i", 0.1878, 0.3617, 0.382], ["C", "2i", 0.2413, 0.473, 0.6065], ["C", "2i", 0.2525, 0.5238, 0.3449], ["C", "2i", 0.2772, 0.5801, 0.4571], ["C", "2i", 0.3756, 0.8007, 0.5233], ["C", "2i", 0.4684, 0.9704, 0.4439], ["O", "2i", 0.0816, 0.164, 0.2984], ["O", "2i", 0.1283, 0.2613, 0.8999], ["O", "2i", 0.146, 0.0364, 0.8315], ["O", "2i", 0.1881, 0.6874, 0.8901], ["O", "2i", 0.2151, 0.3968, 0.1248], ["O", "2i", 0.2669, 0.9579, 0.141], ["O", "2i", 0.3362, 0.7421, 0.411], ["O", "2i", 0.479, 0.7884, 0.9644]], "relaxed_in": "r²SCAN+rVV10", "starting_structure": "a measured one from the Crystallography Open Database"}, "values": {"net_doping_per_cm3": [1e+18, 1e+19, 1e+20, 1e+21], "seebeck_coefficient_microvolt_per_K": {"300 K": [-656, -458, -262, -69], "600 K": [-695, -496, -297, -82], "900 K": [-703, -504, -304, -85]}, "seebeck_coefficient_with_scattering_by_density_of_states_microvolt_per_K": {"300 K": [-623, -425, -234, -78], "600 K": [-688, -489, -291, -84], "900 K": [-701, -502, -302, -85]}, "seebeck_coefficient_by_axis_microvolt_per_K": {"best conducting": {"300 K": [-675, -477, -280, -80], "600 K": [-705, -506, -306, -88], "900 K": [-709, -510, -310, -88]}, "second": {"300 K": [-613, -414, -216, -11], "600 K": [-656, -458, -258, -46], "900 K": [-676, -477, -277, -63]}, "third": {"300 K": [-619, -420, -222, -32], "600 K": [-668, -469, -270, -64], "900 K": [-687, -489, -289, -75]}}, "conductivity_over_relaxation_time_1e18_per_ohm_m_s": {"300 K": [0.0062, 0.062, 0.6, 4.6], "600 K": [0.0044, 0.044, 0.43, 3.4], "900 K": [0.0034, 0.034, 0.33, 2.6]}, "conductivity_over_relaxation_time_by_axis_1e18_per_ohm_m_s": {"best conducting": {"300 K": [0.013, 0.13, 1.3, 11], "600 K": [0.01, 0.1, 1.0, 8.5], "900 K": [0.0082, 0.082, 0.81, 6.4]}, "second": {"300 K": [0.004, 0.04, 0.37, 1.6], "600 K": [0.002, 0.02, 0.19, 1.1], "900 K": [0.0013, 0.013, 0.13, 0.81]}, "third": {"300 K": [0.0017, 0.016, 0.15, 0.73], "600 K": [0.0009, 0.009, 0.086, 0.54], "900 K": [0.00062, 0.0062, 0.06, 0.41]}}, "fermi_level_above_the_conduction_band_bottom_eV": {"300 K": [-0.14, -0.08, -0.02, 0.07], "600 K": [-0.33, -0.21, -0.09, 0.06], "900 K": [-0.53, -0.35, -0.17, 0.04]}, "conductivity_mass_in_electron_masses": {"300 K": [4.6, 4.6, 4.7, 6.2], "600 K": [6.3, 6.4, 6.5, 8.3], "900 K": [8.3, 8.3, 8.5, 11]}, "seebeck_mass_in_electron_masses": {"300 K": [3.5, 3.5, 3.5, 2.4], "600 K": [2.4, 2.4, 2.3, 1.4], "900 K": [1.7, 1.7, 1.6, 0.99]}, "highest_power_factor_over_relaxation_time_1e10_W_per_m_K2_s": {"300 K": 4.9, "600 K": 4.9, "900 K": 4.0}, "doping_at_that_power_factor_per_cm3": {"300 K": 3e+20, "600 K": 3e+20, "900 K": 3e+20}, "seebeck_coefficient_at_that_power_factor_microvolt_per_K": {"300 K": -179, "600 K": -198, "900 K": -204}, "gap_of_these_bands_eV": 2.93}, "ground_state": {"method": "r²SCAN+rVV10", "program": "dft", "energy_above_hull_meV_per_atom": 138, "magnetic_order": "none"}, "notes_on_the_results": {"notes": ["The bands have a gap of 2.93 eV, against a gap of 2.93 eV without spin–orbit coupling.", "Within 0.3 eV of their bottom, the conduction bands have minima at the zone-boundary point k = (0.5, 0.5, 0.5) (one valley). Here k is in the reciprocal axes of the conventional cell. Valleys with a barrier of under 15 meV between them count as one. Where two bands cross, the interpolation can make the crossing look like a valley.", "The sums count the calculated bands' states within 1.2 eV of the band edges, with BoltzTraP2's limit on the Fermi function's argument (fd._FD_XMAX) set to 60. For the second set, our script finds the mean squared velocity at each energy in bins of 0.005 meV, on up to eight randomly shifted k-meshes.", "BoltzTraP2 interpolated the bands from 322 k-points that symmetry leaves distinct, and misses further points near the edges by about 2 meV. The crystal's lattice planes lie up to 8.9 Å apart, so each k-point near a band edge was put on a line of 16 across the zone, at right angles to those planes. As a check, the sums were repeated with lines of half as many, and with a Fourier series that is smoother from one line to the next, each time with other random shifts. That changes the given tables of Seebeck coefficients and conductivities by 1% or less, with a coefficient's size taken as at least 86 μV/K and at most 500."]}, "run_times": {"this_property": ["r²SCAN single point, 2 runs (64 atoms): 10 s (18 k-points) and 31 s (80 k-points) on 16 vCPUs (AMD EPYC).", "r²SCAN single point with band energies, 2 runs (64 atoms, 18 k-points): 24 s (bands at 69 k-points) and 26 s (bands at 94 k-points) on 16 vCPUs (AMD EPYC).", "r²SCAN+SOC single point with band energies, 2 runs (64 atoms, 18 k-points): 85 s (bands at 36 k-points) and 95 s (bands at 42 k-points) on 16 vCPUs (Intel Xeon).", "r²SCAN+SOC single point with band energies, 2 runs (64 atoms, 18 k-points, bands at 143 k-points): 4.9 to 26 min each on 16 vCPUs (Intel Xeon).", "BoltzTraP2, band interpolation and Boltzmann transport, 3 runs (64 atoms, 12 bands): from 22 s (162 irreducible k-points) to 28 s (322 irreducible k-points) on 4 vCPUs (AMD EPYC), summing to 78 s.", "BoltzTraP2, band interpolation and search for valleys (64 atoms, 12 bands, 42 irreducible k-points): 2 s on 4 vCPUs (AMD EPYC).", "Together these used 9.6 vCPU-hours."]}}